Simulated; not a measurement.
{"formula": "NaTl2AgI4", "space_group": "P2/m", "property": "Bader charges", "method": {"name": "r²SCAN+rVV10, with Bader's analysis of the density", "program": "our DFT code", "known_error": "In our tests on over 100 crystals, our DFT code's and VASP's mean charges of an element differed by 0.01 e in the median, and by about 0.3 e at most, in perchlorates, where our DFT code's match a calculation with all the electrons."}, "notes": ["Sites are numbered by element in the order of the structure's list, and are given only where an element's atoms differ by 0.05 e or more.", "A Bader charge is not an oxidation state: in a salt it's usually smaller, and in an alloy it also counts how the atoms share the space.", "Our own script averages the atoms' charges, and gives any maximum of the density on a bond between two like atoms of a non-metal or metalloid to those atoms.", "The values leave out spin–orbit coupling.", "The remaining notes are on the crystal's structure and ground state.", "r²SCAN+rVV10 puts Cu's and Ag's filled d levels too high, so such a compound's gap is typically 1 to 2 eV too narrow, and can close.", "With spin–orbit coupling a gap in r²SCAN+rVV10 is usually too narrow, so it needn't be nearer the real one than the gap without."], "values": {"mean_charges_e": {"Na": 0.86, "Tl": 0.58, "Ag": 0.42, "I": -0.61}, "charges_of_unlike_sites_e": {"I1": -0.57, "I2": -0.65}, "mean_basin_volumes_Å3": {"Na": 10.0, "Tl": 33.1, "Ag": 21.9, "I": 46.4}}, "structure": {"cell": {"a": 7.886, "b": 4.545, "c": 8.344, "beta": 108.41}, "sites": [["Na", "1a", 0, 0, 0], ["Tl", "1f", 0, 0.5, 0.5], ["Tl", "1g", 0.5, 0, 0.5], ["Ag", "1e", 0.5, 0.5, 0], ["I", "2m", 0.2701, 0, 0.7873], ["I", "2n", 0.2461, 0.5, 0.2173]], "relaxed_in": "r²SCAN+rVV10", "starting_structure": "a calculated one from the Alexandria database"}, "ground_state": {"method": "r²SCAN+rVV10", "program": "our DFT code", "energy_above_hull_meV_per_atom": 44, "magnetic_order": "none"}, "run_times": {"this_property": ["Our DFT code, r²SCAN+rVV10 single point with Bader charges (8 atoms, 140 k-points): 44 s on 4 vCPUs (Intel Xeon)."]}}